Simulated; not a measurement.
{"formula": "ScTi5Pd6", "space_group": "Immm", "property": "relaxed structure and formation energy", "method": {"name": "r²SCAN", "program": "dft", "known_error": "On alloys and other crystals with few anions or none in our tests, it missed measured formation enthalpies by 0.05 eV per atom and volumes by 1.5% on average. Its competing phases and elements may have used any of our builds. Put on one zero, their energies agreed within 0.13 meV per atom in nine of ten, but about one magnetic run in fifty ended in another state."}, "notes": ["A learned potential took the relaxation's first steps, and DFT finished it. No distortion of lower symmetry was looked for, except any that an order of spins or orbitals brings, so the crystal may be unstable against one.", "The hull is built from a list of measured and predicted phases of these elements, in the same method. Most of those were relaxed by a learned potential and then loosely by DFT, which in a few left the potential's cell as it was.", "In our tests the cohesive energies of 22 transition metals missed by 0.4 eV per atom on average, and a compound carries its elements' errors in proportion.", "The states at the Fermi level are averaged over about 0.1 eV.", "A label such as Ti1 counts that element's sites, in the structure's order.", "The formation energy is relative to hcp Sc (ferromagnetic in r²SCAN, unlike the real metal; the moments lower that metal by about 40 meV per Sc atom), ω-Ti (lower in r²SCAN than its usual form) and fcc Pd (ferromagnetic in r²SCAN, unlike the real metal; the moments lower that metal by about 10 meV per Pd atom).", "Our list of phases has no other structure of this formula, so none was compared.", "r²SCAN can give a metal moments that are too large, or that the real one lacks, and can choose the wrong order."], "caution": "Some of these results are doubtful; see the notes after them.", "values": {"formation_energy_eV_per_atom": -0.573, "energy_above_hull_meV_per_atom": 46, "cohesive_energy_eV_per_atom": 4.91, "band_gap_eV": 0.0, "states_at_fermi_level_per_eV_per_atom": 0.85, "unenhanced_sommerfeld_coefficient_mJ_per_K2_per_mol_of_atoms": 2.01, "density_g_per_cm3": 8.05, "volume_Å3_per_atom": 15.87, "magnetic_order": "antiferromagnetic", "kind_of_order_is_decided_in_this_method": false, "net_moment_μB_per_formula_unit": 0.0, "dimensions_of_bonding": 3, "is_polar": false, "nearest_neighbours_Å": {"Ti–Pd": 2.67, "Sc–Pd": 2.75}, "neighbours": {"Sc": "8 Pd (4 at 2.75 and 4 at 2.76 Å) and 4 Ti at 3.04 Å [cuboctahedron]", "Ti1": "8 Pd at 2.83 Å and 4 Ti at 2.84 Å [cuboctahedron]", "Ti2": "8 Pd (2 at 2.76, 2 at 2.80 and 4 at 2.83 Å) and 4 Ti (2 at 2.82 and 2 at 2.84 Å) [cuboctahedron]", "Ti3": "8 Pd (2 at 2.67, 4 at 2.76 and 2 at 2.90 Å), 2 Ti at 2.82 Å and 2 Sc at 3.04 Å [cuboctahedron]", "Pd1": "2 Sc at 2.75 Å, 6 Ti (2 at 2.76, 2 at 2.83 and 2 at 2.90 Å) and 4 Pd at 2.91 Å [cuboctahedron]", "Pd2": "7 Ti at 2.67 to 2.83 Å, 1 Sc at 2.76 Å and 4 Pd (2 at 2.88 and 2 at 2.91 Å) [cuboctahedron]"}, "lowest_mixture_of_other_formulas": [{"formula": "TiPd", "space_group": "P31m", "share_of_atoms": 0.611, "formation_energy_eV_per_atom": -0.555, "structure_is_by_analogy": true}, {"formula": "Sc3Pd5", "space_group": "Cmcm", "share_of_atoms": 0.222, "formation_energy_eV_per_atom": -0.917, "structure_is_from": "OQMD"}, {"formula": "Ti2Pd", "space_group": "I4/mmm", "share_of_atoms": 0.167, "formation_energy_eV_per_atom": -0.453, "structure_is_from": "the Materials Project"}], "energy_above_that_mixture_meV_per_atom": 46}, "structure": {"cell": {"a": 4.109, "b": 7.562, "c": 12.259}, "sites": [["Sc", "2a", 0, 0, 0], ["Ti", "2d", 0.5, 0, 0.5], ["Ti", "4i", 0, 0, 0.3403], ["Ti", "4j", 0.5, 0, 0.1832], ["Pd", "4h", 0, 0.2579, 0.5], ["Pd", "8l", 0, 0.2433, 0.1678]], "relaxed_in": "r²SCAN", "before_relaxation": {"source": "a calculated one from the Alexandria database", "space_group": "Immm", "cell": {"a": 4.081, "b": 7.682, "c": 12.269}, "sites": [["Sc", "2a", 0, 0, 0], ["Ti", "2d", 0.5, 0, 0.5], ["Ti", "4i", 0, 0, 0.3405], ["Ti", "4j", 0.5, 0, 0.1822], ["Pd", "4h", 0, 0.2554, 0.5], ["Pd", "8l", 0, 0.2454, 0.1679]]}}, "notes_on_the_results": {"notes": ["The magnetic order is undecided, since the lowest states are too close to rank with confidence."]}, "run_times": {"relaxation_and_ground_state": ["The learned potential PET-MAD, first guess at the structure, which DFT may not use (12 atoms): 10 s on 4 vCPUs (AMD EPYC).", "r²SCAN single point, 2 runs (12 atoms): 25 s (48 k-points, spin-polarised) and 26 s (288 k-points, light settings) on 4 vCPUs (Intel Xeon).", "r²SCAN single point, 35 runs (spin-polarised): from 7 s (12 atoms, 288 k-points, light settings) to 2.3 min (48 atoms, 100 k-points, light settings) on 16 vCPUs, summing to 24 min.", "r²SCAN relaxation, 4 runs (spin-polarised): from 19 s (12 atoms, 225 k-points, 7 steps) to 52 s (24 atoms, 5×5×5 k-mesh, 5 steps) on 16 vCPUs, summing to 2.5 min.", "r²SCAN single point with band energies (24 atoms, 288 k-points, bands at 126 k-points, spin-polarised): 58 s on 16 vCPUs (AMD EPYC).", "Together these used 7.4 vCPU-hours."]}}